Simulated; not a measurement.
{"formula": "CuInO2", "space_group": "P6_3/mmc", "property": "relaxed structure and formation energy", "method": {"name": "r²SCAN", "program": "dft", "known_error": "On oxides and halides in our tests, it missed measured formation enthalpies by 0.07 eV per atom and volumes by 1% on average. Its competing phases and elements may have used any of our builds. Put on one zero, their energies agreed within 0.13 meV per atom in nine of ten, but about one magnetic run in fifty ended in another state."}, "notes": ["A learned potential took the relaxation's first steps, and DFT finished it. No distortion of lower symmetry was looked for, except any that an order of spins or orbitals brings, so the crystal may be unstable against one.", "The hull is built from a list of measured and predicted phases of these elements, in the same method. Most of those were relaxed by a learned potential and then loosely by DFT, which in a few left the potential's cell as it was.", "In our tests the cohesive energies of 22 transition metals missed by 0.4 eV per atom on average, and a compound carries its elements' errors in proportion.", "The formation energy is relative to fcc Cu, tetragonal In and O₂ molecules.", "r²SCAN binds monovalent Cu in oxides too weakly against divalent Cu and the metal, by about 0.1 eV for each Cu atom in our test against measurement. So it makes Cu₂O unstable against CuO and Cu, though the real one is stable.", "r²SCAN puts Cu's and Ag's filled d levels too high, so such a compound's gap is typically 0.8 to 1.5 eV too narrow, and can close."], "caution": "Some of these results are doubtful; see the notes after them.", "values": {"formation_energy_eV_per_atom": -1.329, "energy_above_hull_meV_per_atom": 21, "cohesive_energy_eV_per_atom": 4.32, "band_gap_eV": 0.67, "gap_is_direct": false, "least_direct_gap_eV": 1.18, "density_g_per_cm3": 6.39, "volume_Å3_per_atom": 13.67, "magnetic_order": "none", "dimensions_of_bonding": 3, "is_polar": false, "nearest_neighbours_Å": {"Cu–O": 1.83, "In–O": 2.18}, "neighbours": {"Cu": "2 O at 1.83 Å (180° apart)", "In": "6 O at 2.18 Å [InO₆ octahedron, angles 81 to 99°]", "O": "1 Cu at 1.83 Å and 3 In at 2.18 Å"}, "shortest_distances_of_other_pairs_Å": {"Cu–Cu": 3.31, "In–In": 3.31, "Cu–In": 3.46}, "lowest_mixture_of_other_formulas": [{"formula": "In2O3", "space_group": "Ia-3", "share_of_atoms": 0.625, "formation_energy_eV_per_atom": -1.851, "structure_is_from": "the Materials Project"}, {"formula": "CuO", "space_group": "C2/c", "share_of_atoms": 0.25, "formation_energy_eV_per_atom": -0.771, "structure_is_from": "the Materials Project"}, {"formula": "Cu", "share_of_atoms": 0.125}], "energy_above_that_mixture_meV_per_atom": 21}, "measured": ["Measured on InCuO2 (R-3m): volume 13.60 Å³/atom (diffraction)."], "structure": {"cell": {"a": 3.307, "c": 11.545}, "sites": [["Cu", "2c", "1/3", "2/3", 0.25], ["In", "2a", 0, 0, 0], ["O", "4f", "1/3", "2/3", 0.0916]], "relaxed_in": "r²SCAN", "before_relaxation": {"source": "a calculated one from the Open Quantum Materials Database", "space_group": "P6_3/mmc", "cell": {"a": 3.309, "c": 11.646}, "sites": [["Cu", "2c", "1/3", "2/3", 0.25], ["In", "2a", 0, 0, 0], ["O", "4f", "1/3", "2/3", 0.0927]]}}, "notes_on_the_results": {"notes": ["With a gap as narrow as this crystal's, r²SCAN can put the wrong valley lowest, as it does in Ge.", "Through its 6 O, In shares edges with 6 In. That count leaves out Cu.", "Another structure of this formula, a measured one (COD 1521924) in space group R-3m, is level with the crystal, and has nearly the same volume.", "The relaxed crystal is itself among the listed phases, one from the Materials Project, and the Materials Project or the COD lists a sample in its space group.", "No lower state came from starting with parallel or opposed spins.", "The band gap is indirect, from H to Γ. The least direct gap lies at Γ."]}, "run_times": {"relaxation_and_ground_state": ["The learned potential PET-MAD, first guess at the structure, which DFT may not use (8 atoms): 9 s on 4 vCPUs (Intel Xeon).", "r²SCAN single point, 5 runs: from 5 s (8 atoms, 192 k-points, light settings) to 11 s (16 atoms, 96 k-points, spin-polarised, light settings) on 4 vCPUs (AMD EPYC), summing to 42 s.", "r²SCAN relaxation (8 atoms, 243 k-points, 5 steps): 8 s on 4 vCPUs (AMD EPYC).", "r²SCAN single point with band energies, 2 runs (8 atoms, 300 k-points): 6 s (bands at 31 k-points) and 13 s (bands at 109 k-points) on 4 vCPUs (AMD EPYC).", "Together these used 5.2 vCPU-minutes."]}}